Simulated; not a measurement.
{"formula": "NaMg4Bi3", "space_group": "R-3m", "property": "band gap", "method": {"name": "HSE06, without phonons or spin–orbit coupling, but for the values that name the coupling", "program": "dft", "known_error": "In our tests on 56 compounds of Tl, Pb or Bi, HSE06 without spin–orbit coupling missed the measured gap by 0.5 eV on average, and was usually too wide."}, "notes": ["The change that spin–orbit coupling makes to the gap is from HSE06 made self-consistent with it.", "In our tests on 16 gaps under 4 eV, HSE06 with the coupling was 0.2 eV narrower than measured on average, and it can be 1 eV narrower in an ionic crystal."], "caution": "Some of these results are doubtful; see the notes after them.", "values": {"band_gap_eV": 0.5, "gap_type": "direct", "valence_top_at": "Γ", "conduction_bottom_at": "Γ", "least_direct_gap_eV": 0.5, "band_gap_with_spin_orbit_eV": 0.0}, "structure": {"cell": {"a": 4.786, "c": 35.585}, "sites": [["Na", "3a", 0, 0, 0], ["Mg", "6c", 0, 0, 0.2011], ["Mg", "6c", 0, 0, 0.4081], ["Bi", "3b", 0, 0, 0.5], ["Bi", "6c", 0, 0, 0.2804]], "relaxed_in": "r²SCAN+rVV10", "starting_structure": "a guess, made by putting other elements into another crystal's structure, and relaxing or resizing it with learned potentials"}, "ground_state": {"method": "r²SCAN+rVV10", "program": "dft", "energy_above_hull_meV_per_atom": 0, "band_gap_eV": 0.45, "band_gap_with_spin_orbit_eV": 0.0, "magnetic_order": "none"}, "notes_on_the_results": {"notes": ["With the coupling, any gap is under 0.05 eV."]}, "run_times": {"this_property": ["HSE06 single point with band energies, 2 runs (8 atoms, bands at 3 k-points): 19 s (100 k-points) and 28 s (64 k-points) on 16 vCPUs (Intel Xeon).", "HSE06+SOC single point (8 atoms, 64 k-points): 1.9 min on 16 vCPUs (Intel Xeon).", "HSE06+SOC single point with band energies, 2 runs (8 atoms, 64 k-points, bands at 3 k-points): 4.7 min each on 16 vCPUs (Intel Xeon).", "Together these used 3.2 vCPU-hours."]}}